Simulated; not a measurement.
{"series": "Selective deposition: a molecule's loss from a layer of Hacac [acetylacetone (enol)] on wurtzite CoO(0001) with 5.7 bridging OH per nm² (a model of cobalt's native oxide), by each co-reactant", "what_changes": "the co-reactant", "about": "These values are gathered from the members' own records, and the series may have further members that aren't given here. A pair of members is compared in the methods that have both. The methods disagree on it if two put it in opposite orders, each by more than any stated margin, and it's otherwise too close to tell if one is within that margin. Signs are counted likewise. A percentage is null where the mean size is within the margin. Agreement between methods doesn't show that they're right.", "quantities": [{"quantity": "the energy of the fastest reaction's top, from the reactants, in eV", "methods_and_checks": ["Each member is the first loss from one small, full layer, of a molecule from its better-held half (or of the nearest pairs, for a disulfide). A molecule's going back as it came is left out of the losses by heat. Which sorts were searched depends on what lies near those molecules, such as a proton of the face's, so a difference between members may be their packings' doing. A lower path, or another reaction altogether, may exist. Plane-wave PAW DFT on slabs in the DFT code. Learned potentials proposed the structures, r²SCAN+rVV10 converged them, and any other method is a single point on those. Energies have no zero-point terms. The fastest of the searched reactions is taken for each member, by transition-state theory at 250 °C and 10 Pa, so its sort can change along the series. No rate can exceed the gas's collisions with a site. A star marks what is bound to the surface, and an amorphous face is one small patch, whose sites may not be typical. A product can fall back until its by-product leaves, or until a further step uses it up, which is assumed to take a second. An H atom that splits off an arriving molecule on a metal is assumed not to return. This method's transition states missed our check against measurements: r²SCAN+rVV10 put 18 of 19, mostly of small molecules on silicon and metals, lower against the gas than experiments do, and was off by 0.38 eV on average (76% of their mean size, or 3.7 decades in a rate at 250 °C), and rev-vdW-DF2 by 0.30 eV (59%). A second check judged r²SCAN+rVV10's mean errors by pass marks that we fixed beforehand. Its measurements are mostly of small molecules, and its desorptions mostly of weakly bound ones, near 200 K. The 55 free-energy barriers to desorption from metals were 22% off, mostly too high, which passes, but is no better than guessing one value for all (rev-vdW-DF2 was 30% off, mostly too low, and misses). Without Au and Ag r²SCAN+rVV10's error is 32%, which would miss. The 31 on bare oxides and graphite were 18% off, which passes (rev-vdW-DF2 was 29% off, and misses). The 20 prefactors of desorption were 1.5 decades off, mostly too high, which only just passes, but is no better than guessing one value for all. The 16 free-energy barriers to a first reaction on metals were 26% off, mostly too low, which misses (rev-vdW-DF2 was 26% off, mostly too low, and misses). The 14 free-energy barriers to a layer's decomposition on metals were 51% off, mostly too high, which misses, and is no better than guessing one value for all (rev-vdW-DF2 was 50% off, and misses). The worst was four times too high, in a perfect layer that left its fragments no free site, and 3 more layers gave no value. The 10 chances that a precursor reacts at a collision were 4.2 decades off, too high in 8, which misses, and is no better than guessing one value for all (rev-vdW-DF2 was 4.0 decades off, too high in 8, and misses). About half of those references are our estimates from the dose that saturates a face, whereas the calculation is for its best site. The 12 chances that H₂ or CH₄ reacts at a collision with a metal were 1.6 decades off, too high in 12, which passes (rev-vdW-DF2 was 1.0 decades off, too high in 10, and passes). The 43 full layers' densities were 27% off, which misses. On metals the outcome was right for 42 of 43 molecules that react on heating, and 18 of 27 that leave whole, which misses. Another 5 of its slowest cases hadn't ended. No rate was checked for a precursor of Mo, Ru or Hf, on a native oxide, or for any precursor on a layer. These are calculated steps on ideal slabs, and no forecast of whether or where a film grows, even where the methods agree. A rule that we built on such steps called 22 of 50 published cases of selective deposition rightly (44%), where always saying “no selectivity” gets 25. On the cobalt oxide, rev-vdW-DF2 and optB88-vdW nearly close the slab's gap (to 0.1 and 0.2 eV, against 0.9 in r²SCAN+rVV10 and 2.6 in HSE06-D3(BJ)), so their values there deserve less trust. For two layers' loss by heat they put the products 0.4 to 1.1 eV (18 to 36%) below r²SCAN+rVV10's, where HSE06-D3(BJ) put them 0.3 eV above."], "members": [{"member": "H₂O [water]", "note": "C₅H₇O₂* + H₂O → Hacac + OH*. A stretch of its way has no located saddle, and a higher one may lie there. Its saddle is very loose, or another motion's. In r²SCAN+rVV10 its products lie 0.65 eV above that top, which can matter more to its rate. The face has rearranged under the bound molecule, in that 1 of its Co–O bonds parted. The binding includes that, and no barrier to it was searched for. ", "r²SCAN+rVV10": 0.54, "rev-vdW-DF2": 0.51, "optB88-vdW": 0.5, "HSE06-D3(BJ)": 0.69}]}, {"quantity": "the fastest reaction's barrier from the bound molecule, in eV", "methods_and_checks": ["Each member is the first loss from one small, full layer, of a molecule from its better-held half (or of the nearest pairs, for a disulfide). A molecule's going back as it came is left out of the losses by heat. Which sorts were searched depends on what lies near those molecules, such as a proton of the face's, so a difference between members may be their packings' doing. A lower path, or another reaction altogether, may exist. Plane-wave PAW DFT on slabs in the DFT code. Learned potentials proposed the structures, r²SCAN+rVV10 converged them, and any other method is a single point on those. Energies have no zero-point terms. The fastest of the searched reactions is taken for each member, by transition-state theory at 250 °C and 10 Pa, so its sort can change along the series. No rate can exceed the gas's collisions with a site. A star marks what is bound to the surface, and an amorphous face is one small patch, whose sites may not be typical. A product can fall back until its by-product leaves, or until a further step uses it up, which is assumed to take a second. An H atom that splits off an arriving molecule on a metal is assumed not to return. This method's transition states missed our check against measurements: r²SCAN+rVV10 put 18 of 19, mostly of small molecules on silicon and metals, lower against the gas than experiments do, and was off by 0.38 eV on average (76% of their mean size, or 3.7 decades in a rate at 250 °C), and rev-vdW-DF2 by 0.30 eV (59%). A second check judged r²SCAN+rVV10's mean errors by pass marks that we fixed beforehand. Its measurements are mostly of small molecules, and its desorptions mostly of weakly bound ones, near 200 K. The 55 free-energy barriers to desorption from metals were 22% off, mostly too high, which passes, but is no better than guessing one value for all (rev-vdW-DF2 was 30% off, mostly too low, and misses). Without Au and Ag r²SCAN+rVV10's error is 32%, which would miss. The 31 on bare oxides and graphite were 18% off, which passes (rev-vdW-DF2 was 29% off, and misses). The 20 prefactors of desorption were 1.5 decades off, mostly too high, which only just passes, but is no better than guessing one value for all. The 16 free-energy barriers to a first reaction on metals were 26% off, mostly too low, which misses (rev-vdW-DF2 was 26% off, mostly too low, and misses). The 14 free-energy barriers to a layer's decomposition on metals were 51% off, mostly too high, which misses, and is no better than guessing one value for all (rev-vdW-DF2 was 50% off, and misses). The worst was four times too high, in a perfect layer that left its fragments no free site, and 3 more layers gave no value. The 10 chances that a precursor reacts at a collision were 4.2 decades off, too high in 8, which misses, and is no better than guessing one value for all (rev-vdW-DF2 was 4.0 decades off, too high in 8, and misses). About half of those references are our estimates from the dose that saturates a face, whereas the calculation is for its best site. The 12 chances that H₂ or CH₄ reacts at a collision with a metal were 1.6 decades off, too high in 12, which passes (rev-vdW-DF2 was 1.0 decades off, too high in 10, and passes). The 43 full layers' densities were 27% off, which misses. On metals the outcome was right for 42 of 43 molecules that react on heating, and 18 of 27 that leave whole, which misses. Another 5 of its slowest cases hadn't ended. No rate was checked for a precursor of Mo, Ru or Hf, on a native oxide, or for any precursor on a layer. These are calculated steps on ideal slabs, and no forecast of whether or where a film grows, even where the methods agree. A rule that we built on such steps called 22 of 50 published cases of selective deposition rightly (44%), where always saying “no selectivity” gets 25. On the cobalt oxide, rev-vdW-DF2 and optB88-vdW nearly close the slab's gap (to 0.1 and 0.2 eV, against 0.9 in r²SCAN+rVV10 and 2.6 in HSE06-D3(BJ)), so their values there deserve less trust. For two layers' loss by heat they put the products 0.4 to 1.1 eV (18 to 36%) below r²SCAN+rVV10's, where HSE06-D3(BJ) put them 0.3 eV above."], "members": [{"member": "H₂O [water]", "note": "C₅H₇O₂* + H₂O → Hacac + OH*. A stretch of its way has no located saddle, and a higher one may lie there. Its saddle is very loose, or another motion's. In r²SCAN+rVV10 its products lie 0.65 eV above that top, which can matter more to its rate. The face has rearranged under the bound molecule, in that 1 of its Co–O bonds parted. The binding includes that, and no barrier to it was searched for. ", "r²SCAN+rVV10": 1.6, "rev-vdW-DF2": 1.58, "optB88-vdW": 1.6, "HSE06-D3(BJ)": 1.61}]}, {"quantity": "the fastest reaction's effective free-energy barrier G at 250 °C and 10 Pa, in eV, such that its rate for a site is (kT/h) exp(−G/kT)", "methods_and_checks": ["Each member is the first loss from one small, full layer, of a molecule from its better-held half (or of the nearest pairs, for a disulfide). A molecule's going back as it came is left out of the losses by heat. Which sorts were searched depends on what lies near those molecules, such as a proton of the face's, so a difference between members may be their packings' doing. A lower path, or another reaction altogether, may exist. Plane-wave PAW DFT on slabs in the DFT code. Learned potentials proposed the structures, r²SCAN+rVV10 converged them, and any other method is a single point on those. Energies have no zero-point terms. The fastest of the searched reactions is taken for each member, by transition-state theory at 250 °C and 10 Pa, so its sort can change along the series. No rate can exceed the gas's collisions with a site. A star marks what is bound to the surface, and an amorphous face is one small patch, whose sites may not be typical. A product can fall back until its by-product leaves, or until a further step uses it up, which is assumed to take a second. An H atom that splits off an arriving molecule on a metal is assumed not to return. This method's transition states missed our check against measurements: r²SCAN+rVV10 put 18 of 19, mostly of small molecules on silicon and metals, lower against the gas than experiments do, and was off by 0.38 eV on average (76% of their mean size, or 3.7 decades in a rate at 250 °C), and rev-vdW-DF2 by 0.30 eV (59%). A second check judged r²SCAN+rVV10's mean errors by pass marks that we fixed beforehand. Its measurements are mostly of small molecules, and its desorptions mostly of weakly bound ones, near 200 K. The 55 free-energy barriers to desorption from metals were 22% off, mostly too high, which passes, but is no better than guessing one value for all (rev-vdW-DF2 was 30% off, mostly too low, and misses). Without Au and Ag r²SCAN+rVV10's error is 32%, which would miss. The 31 on bare oxides and graphite were 18% off, which passes (rev-vdW-DF2 was 29% off, and misses). The 20 prefactors of desorption were 1.5 decades off, mostly too high, which only just passes, but is no better than guessing one value for all. The 16 free-energy barriers to a first reaction on metals were 26% off, mostly too low, which misses (rev-vdW-DF2 was 26% off, mostly too low, and misses). The 14 free-energy barriers to a layer's decomposition on metals were 51% off, mostly too high, which misses, and is no better than guessing one value for all (rev-vdW-DF2 was 50% off, and misses). The worst was four times too high, in a perfect layer that left its fragments no free site, and 3 more layers gave no value. The 10 chances that a precursor reacts at a collision were 4.2 decades off, too high in 8, which misses, and is no better than guessing one value for all (rev-vdW-DF2 was 4.0 decades off, too high in 8, and misses). About half of those references are our estimates from the dose that saturates a face, whereas the calculation is for its best site. The 12 chances that H₂ or CH₄ reacts at a collision with a metal were 1.6 decades off, too high in 12, which passes (rev-vdW-DF2 was 1.0 decades off, too high in 10, and passes). The 43 full layers' densities were 27% off, which misses. On metals the outcome was right for 42 of 43 molecules that react on heating, and 18 of 27 that leave whole, which misses. Another 5 of its slowest cases hadn't ended. No rate was checked for a precursor of Mo, Ru or Hf, on a native oxide, or for any precursor on a layer. These are calculated steps on ideal slabs, and no forecast of whether or where a film grows, even where the methods agree. A rule that we built on such steps called 22 of 50 published cases of selective deposition rightly (44%), where always saying “no selectivity” gets 25. On the cobalt oxide, rev-vdW-DF2 and optB88-vdW nearly close the slab's gap (to 0.1 and 0.2 eV, against 0.9 in r²SCAN+rVV10 and 2.6 in HSE06-D3(BJ)), so their values there deserve less trust. For two layers' loss by heat they put the products 0.4 to 1.1 eV (18 to 36%) below r²SCAN+rVV10's, where HSE06-D3(BJ) put them 0.3 eV above."], "members": [{"member": "H₂O [water]", "note": "C₅H₇O₂* + H₂O → Hacac + OH*. A stretch of its way has no located saddle, and a higher one may lie there. Its saddle is very loose, or another motion's. In r²SCAN+rVV10 its products lie 0.65 eV above that top, which can matter more to its rate. In r²SCAN+rVV10 that rate is 10^-5.0 s⁻¹. The face has rearranged under the bound molecule, in that 1 of its Co–O bonds parted. The binding includes that, and no barrier to it was searched for. ", "r²SCAN+rVV10": 1.88, "rev-vdW-DF2": 1.82, "optB88-vdW": 1.82, "HSE06-D3(BJ)": 2.0}]}]}